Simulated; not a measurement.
{"formula": "TaNb2W2Mo4", "space_group": "C2/m", "property": "plasma frequency and Fermi velocity", "method": {"name": "r²SCAN", "program": "The DFT code and BoltzTraP2 26.3.1", "known_error": "In our tests on 28 metals, its plasma frequencies missed the measured ones by 13% in the median and were mostly too high, most of all in the magnets Fe and FeSn, at 1.7 and 2.6 times the measured."}, "notes": ["BoltzTraP2 interpolated the bands from 8251 irreducible k-points. The sums over the Fermi surface are at 300 K, without spin–orbit coupling. The plasma frequency is Drude's, unscreened. All electrons are taken to have one mean free path λ, which isn't calculated. Correlations that make electrons heavier are left out."], "values": {"plasma_frequency_eV": 6.95, "rms_fermi_velocity_1e5_m_per_s": 8.0, "resistivity_times_mean_free_path_1e-16_ohm_m2": 8.61, "lowest_plasma_frequency_eV": 6.64, "highest_plasma_frequency_eV": 7.34, "resistivity_times_mean_free_path_along_best_axis_1e-16_ohm_m2": 7.84, "resistivity_times_mean_free_path_along_worst_axis_1e-16_ohm_m2": 9.14}, "structure": {"cell": {"a": 13.646, "b": 3.195, "c": 7.13, "beta": 108.58}, "sites": [["Ta", "2a", 0, 0, 0], ["Nb", "4i", 0.3323, 0, 0.9986], ["W", "4i", 0.1096, 0, 0.6611], ["Mo", "4i", 0.2229, 0, 0.3397], ["Mo", "4i", 0.4435, 0, 0.6609]], "relaxed_in": "r²SCAN", "starting_structure": "a calculated one from the Alexandria database"}, "ground_state": {"method": "r²SCAN", "program": "dft", "energy_above_hull_meV_per_atom": 62, "magnetic_order": "none"}, "notes_on_the_results": {"notes": ["The plasma frequency is 7.34 eV along b, 6.87 normal to the ab plane and 6.64 along a, with a root mean square of 6.95. On their own k-mesh, these sums have 0.47 states per eV and atom at the Fermi level.", "The resistivity times λ is 7.84 × 10⁻¹⁶ Ω m² along b, 8.99 along [10−1] and 9.14 at 23° from the normal to the ab plane, with a harmonic mean of 8.61."]}, "run_times": {"this_property": ["r²SCAN single point with band energies, 16 runs (9 atoms, 405 k-points): from 13 s (bands at 144 k-points) to 25 s (bands at 1,375 k-points) on 16 vCPUs (AMD EPYC), summing to 5.3 min.", "BoltzTraP2, band interpolation and Boltzmann transport, 4 runs (9 atoms): from 11 s (7 bands, 144 irreducible k-points) to 52 s (9 bands, 2,871 irreducible k-points) on 4 vCPUs (AMD EPYC), summing to 1.7 min.", "BoltzTraP2, band interpolation and Boltzmann transport (9 atoms, 9 bands, 8,251 irreducible k-points): 3.0 min on 32 vCPUs (Intel Xeon).", "Together these used 3.1 vCPU-hours."]}}